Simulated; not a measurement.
{"formula": "CuCdVO4", "space_group": "Cmcm", "property": "surface energy and band edges", "of": {"face": "(1 0 0)", "termination": "O, with CuCdVO2 at 1.40 Å beneath it as cut"}, "method": {"name": "r²SCAN on a slab, with HSE06 for the band edges that are marked so", "program": "dft", "known_error": "In our tests on ten faces, ionisation energies were on average 0.4 eV off in HSE06 and 0.8 in r²SCAN, and up to 1.1 and 1.7 too low (MgO), and seven faces' affinities 0.3 and 0.4 eV off on average, and up to 0.9 and 1.2; the surface energy is untested."}, "notes": ["The band edges are the crystal's own, and leave out the face's states in the gap.", "The cut parts a slightly buckled plane of atoms, and a face that ends in the whole plane can have very different values.", "The cut breaks 13.7 Cd–O (2.28 Å) bonds per nm², for the two new faces together.", "The slab is bare and stoichiometric. A learned potential (PET-OMat) chose its cut and starting positions, from which r²SCAN relaxed it, with its middle held. A reconstruction may have been missed.", "The remaining notes are on the crystal's structure and ground state.", "r²SCAN binds monovalent Cu in oxides too weakly against divalent Cu and the metal, by about 0.1 eV for each Cu atom in our test against measurement. So it makes Cu₂O unstable against CuO and Cu, though the real one is stable.", "r²SCAN puts Cu's and Ag's filled d levels too high, so such a compound's gap is typically 0.8 to 1.5 eV too narrow, and can close."], "values": {"surface_energy_J_per_m2": 0.67, "ionisation_energy_eV": 5.04, "electron_affinity_eV": 3.85, "ionisation_energy_hse06_eV": 5.77, "electron_affinity_hse06_eV": 3.43, "gap_at_face_eV": 0.43, "empty_surface_states_below_conduction_bottom_eV": 0.76, "tensile_surface_stress_averaged_over_directions_N_per_m": 1.0, "outer_atoms_move_out_from_slab_middle_A": {"O": -0.29}}, "structure": {"cell": {"a": 5.982, "b": 8.996, "c": 6.492}, "sites": [["Cu", "4c", 0, 0.3075, 0.25], ["Cd", "4a", 0, 0, 0], ["V", "4c", 0, 0.6344, 0.25], ["O", "8f", 0, 0.2585, 0.5323], ["O", "8g", 0.2333, 0.5174, 0.25]], "relaxed_in": "r²SCAN", "starting_structure": "a measured one from the Crystallography Open Database", "slab": {"atoms": 84, "thickness_A": 17.9, "surface_cell": {"a": 6.49, "b": 9.0, "gamma": 90.0}}}, "ground_state": {"method": "r²SCAN", "program": "dft", "energy_above_hull_meV_per_atom": 27, "magnetic_order": "none"}, "run_times": {"this_property": ["The learned potential PET-OMat, first guess at the structure, which DFT may not use (14 atoms): 8 s on 4 vCPUs (AMD EPYC).", "The learned potential PET-OMat, screening and relaxations of candidate slabs, 3 runs (at most 128 atoms): from 2.6 min (1 face) to 10 min (12 faces) on 16 vCPUs (AMD EPYC), summing to 18 min.", "r²SCAN relaxation in a fixed cell (42 atoms, 9 k-points, cell with vacuum, 6 steps): 30 s on 4 vCPUs (AMD EPYC 9R45).", "r²SCAN relaxation in a fixed cell, 4 runs (cell with vacuum): from 22 s (70 atoms, 9 k-points, 4 steps) to 2.0 min (140 atoms, 4 k-points, 6 steps) on 16 vCPUs (Intel Xeon), summing to 4.4 min.", "r²SCAN relaxation in a fixed cell (56 atoms, 6 k-points, cell with vacuum, 6 steps): 4 s on one H100 GPU.", "r²SCAN single point, 7 runs: from 9 s (14 atoms, 240 k-points) to 1.8 min (56 atoms, 6 k-points, cell with vacuum) on 4 vCPUs, summing to 5.8 min.", "r²SCAN single point, 5 runs (cell with vacuum): from 53 s (84 atoms, 4 k-points) to 2.2 min (140 atoms, 6 k-points) on 16 vCPUs (Intel Xeon), summing to 5.9 min.", "r²SCAN single point with band energies, 3 runs (cell with vacuum): from 76 s (84 atoms, 20 k-points, bands at 16 k-points) to 6.1 min (140 atoms, 6 k-points, bands at 17 k-points) on 16 vCPUs (Intel Xeon), summing to 9.2 min.", "r²SCAN single point with band energies, 2 runs (14 atoms, bands at 1 k-point): 13 s (48 k-points) and 17 s (90 k-points) on 4 vCPUs (Intel Xeon).", "HSE06 single point with band energies (14 atoms, 90 k-points, bands at 3 k-points): 35 s on 16 vCPUs (Intel Xeon).", "HSE06 single point, 3 runs (cell with vacuum): from 45 s (42 atoms, 6 k-points) to 5.8 min (84 atoms, 4 k-points) on 16 vCPUs (Intel Xeon), summing to 9.6 min.", "Together these used 13 vCPU-hours and 4 s of an H100.", "These runs were for 3 cuts of its faces together."]}}